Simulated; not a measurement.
{"formula": "CaMgPt2Al2", "space_group": "P-3m1", "property": "plasma frequency and Fermi velocity", "method": {"name": "r²SCAN", "program": "The DFT code and BoltzTraP2 26.3.1", "known_error": "In our tests on 28 metals, its plasma frequencies missed the measured ones by 13% in the median and were mostly too high, most of all in the magnets Fe and FeSn, at 1.7 and 2.6 times the measured."}, "notes": ["BoltzTraP2 interpolated the bands from 1476 irreducible k-points. The sums over the Fermi surface are at 300 K, without spin–orbit coupling. The plasma frequency is Drude's, unscreened. All electrons are taken to have one mean free path λ, which isn't calculated. Correlations that make electrons heavier are left out."], "structure": {"cell": {"a": 4.377, "c": 6.852}, "sites": [["Ca", "1a", 0, 0, 0], ["Mg", "1b", 0, 0, 0.5], ["Pt", "2d", "1/3", "2/3", 0.3019], ["Al", "2d", "1/3", "2/3", 0.687]], "relaxed_in": "r²SCAN", "starting_structure": "a calculated one from the Alexandria database"}, "values": {"plasma_frequency_eV": 5.8, "rms_fermi_velocity_1e5_m_per_s": 7.84, "resistivity_times_mean_free_path_1e-16_ohm_m2": 12.2, "lowest_plasma_frequency_eV": 4.23, "highest_plasma_frequency_eV": 6.44, "resistivity_times_mean_free_path_along_best_axis_1e-16_ohm_m2": 10.4, "resistivity_times_mean_free_path_along_worst_axis_1e-16_ohm_m2": 18.2}, "ground_state": {"method": "r²SCAN", "program": "dft", "energy_above_hull_meV_per_atom": 31, "magnetic_order": "none"}, "notes_on_the_results": {"notes": ["The plasma frequency is 6.44 eV in the ab plane and 4.23 along c, with a root mean square of 5.80. On their own k-mesh, these sums have 0.40 states per eV and atom at the Fermi level.", "The resistivity times λ is 10.4 × 10⁻¹⁶ Ω m² in the ab plane and 18.2 along c, with a harmonic mean of 12.2."]}, "run_times": {"this_property": ["r²SCAN single point with band energies, 2 runs (6 atoms, 450 k-points): 13 s (bands at 82 k-points) and 20 s (bands at 238 k-points) on 4 vCPUs (AMD EPYC).", "r²SCAN single point with band energies, 5 runs (6 atoms, 450 k-points): from 9 s (bands at 320 k-points) to 16 s (bands at 1,476 k-points) on 16 vCPUs (AMD EPYC), summing to 55 s.", "BoltzTraP2, band interpolation and Boltzmann transport, 4 runs (6 atoms, 5 bands): from 9 s (238 irreducible k-points) to 22 s (1,476 irreducible k-points) on 4 vCPUs (AMD EPYC), summing to 51 s.", "Together these used 20 vCPU-minutes."]}}